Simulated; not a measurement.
{"formula": "InNbF6", "space_group": "R-3m", "property": "refractive index and optical absorption", "method": {"name": "r²SCAN by independent particles, moved to HSE06's gap, without excitons, local fields, phonons or spin–orbit coupling", "program": "dft", "known_error": "In our tests on 54 crystals with direct gaps over 1.2 eV, it missed the refractive index measured below the gap by 3% on average, while Abbe numbers were about a quarter too high, and absorption near the edge was often only half the measured."}, "notes": ["The onsets share the error of HSE06's gap. We have no test on such crystals, and in our tests on other compounds of early transition metals HSE06 was usually wider than the measured gap, mostly an edge of absorption, by 0.4 to 1.0 eV.", "Coordinates of k are in the reciprocal axes of the conventional cell.", "The remaining notes are on the crystal's structure and ground state.", "The gap of a halide in r²SCAN is typically 25 to 35% too narrow, by our tests."], "values": {"refractive_index_at_long_wavelengths": 1.71, "electronic_permittivity": 2.91, "refractive_index_at_589_nm": 1.75, "refractive_index_at_589_nm_by_polarisation": {"across c": 1.73, "along c": 1.77}, "birefringence_at_long_wavelengths": 0.029, "birefringence_at_589_nm": 0.034, "abbe_number": 24, "onset_of_direct_absorption_at_1_per_μm_eV": 3.91, "onset_above_band_gap_eV": 0.04, "onset_of_direct_absorption_at_10_per_μm_eV": 4.19, "direct_absorption_at_589_nm_per_μm": 0, "efficiency_of_an_ideal_solar_cell_0.5_μm_thick_by_direct_absorption_percent": 0.1}, "structure": {"cell": {"a": 7.692, "c": 7.878}, "sites": [["In", "3a", 0, 0, 0], ["Nb", "3b", 0, 0, 0.5], ["F", "18h", 0.1157, 0.8843, 0.6424]], "relaxed_in": "r²SCAN", "starting_structure": "a calculated one from the Alexandria database"}, "ground_state": {"method": "r²SCAN", "program": "dft", "energy_above_hull_meV_per_atom": 10, "magnetic_order": "none"}, "notes_on_the_results": {"notes": ["Every transition is moved up by 0.74 eV, which makes the least direct gap 3.87 eV, as in HSE06. That is also its band gap.", "The transition across r²SCAN's least direct gap, at the zone-boundary point k = (0, 1, 0.5), is weak: its Kane energy 2|p|²/m is 0.39 eV, as a mean over polarisations (0.00 across c and 1.2 along c). The first transition at that point whose mean Kane energy is 1 eV or more lies 2.17 eV higher.", "Some polarisation reaches 1 per μm at 3.87 eV, and at 4.02 eV all of them do, a spread of 0.15 eV. By axis, it is first reached at 4.02 eV across c and 3.87 eV along c.", "Up to 11 eV, the mean ε₂, smoothed by 0.1 eV, has peaks of 1.7 at 4.3 eV, 4.6 at 6.5 eV, 9.8 at 7.6 eV and 1.5 at 10.2 eV.", "The remaining notes are on the crystal's structure and ground state.", "The crystal lies 10 meV per atom above another structure of this formula, one from our own calculations in space group P2/c."]}, "run_times": {"this_property": ["HSE06 single point with band energies (8 atoms, 54 k-points, bands at 3 k-points): 9 s on 16 vCPUs (AMD EPYC).", "r²SCAN single point with independent-particle optics (8 atoms, 128 k-points, 67 bands, k·p interpolation between the k-points): 22 s on 4 vCPUs (AMD EPYC).", "r²SCAN single point with independent-particle optics (8 atoms, 128 k-points, 1 k-point for the optics, 20 empty bands): 8 s on 4 vCPUs (AMD EPYC).", "Together these used 4.4 vCPU-minutes."]}}